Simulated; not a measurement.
{"formula": "TlVCl6", "space_group": "R-3", "property": "Bader charges", "method": {"name": "r²SCAN+rVV10, with Bader's analysis of the density", "program": "our DFT code", "known_error": "In our tests on over 100 crystals, our DFT code's and VASP's mean charges of an element differed by 0.01 e in the median, and by about 0.3 e at most, in perchlorates, where our DFT code's match a calculation with all the electrons."}, "notes": ["A Bader charge is not an oxidation state: in a salt it's usually smaller, and in an alloy it also counts how the atoms share the space.", "Our own script averages the atoms' charges, and gives any maximum of the density on a bond between two like atoms of a non-metal or metalloid to those atoms.", "The values leave out spin–orbit coupling."], "caution": "The crystal's structure or ground state is in some doubt; see the notes after the results.", "structure": {"cell": {"a": 9.052, "c": 8.116}, "sites": [["Tl", "3a", 0, 0, 0], ["V", "3b", 0, 0, 0.5], ["Cl", "18f", 0.0529, 0.2242, 0.6623]], "relaxed_in": "r²SCAN+rVV10", "starting_structure": "a calculated one from the Alexandria database"}, "values": {"mean_charges_e": {"Tl": 0.84, "V": 2.0, "Cl": -0.47}, "mean_basin_volumes_Å3": {"Tl": 28.8, "V": 7.7, "Cl": 25.9}}, "ground_state": {"method": "r²SCAN+rVV10", "program": "our DFT code", "energy_above_hull_meV_per_atom": 45, "magnetic_order": "none"}, "notes_on_the_results": {"notes": ["The remaining notes are on the crystal's structure and ground state.", "The crystal's relaxation moved far from the starting structure.", "The crystal's relaxation began in space group P-1 with 8 atoms in the primitive cell, and ended within 0.03 Å of the higher symmetry of space group R-3.", "The crystal's strongest bonds, judged by their lengths, formed chains before its relaxation, and now form a three-dimensional network.", "At its size, the gap in r²SCAN+rVV10 is typically 20 to 40% too narrow, by our tests, and can be under half the real one."]}, "run_times": {"this_property": ["Our DFT code, r²SCAN+rVV10 single point with Bader charges (8 atoms, 240 k-points): 12 s on 16 vCPUs (Intel Xeon)."]}}